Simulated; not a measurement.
{"material": "amorphous SiO₂/largely crystalline HfO₂ with an oxide layer of 50% Dy and 50% P", "family": "dipole layers between amorphous silica and largely crystalline hafnia", "design": {"dopant": "Dy", "codopant": "P", "share": 50}, "added_cations_1e14_per_cm2": {"Dy": 3.63, "P": 3.63}, "method": "Learned potentials made this structure. NEP89 quenched the two films, and PET-MAD relaxed them, and then, with every mass set to 25 u, melted the middle of the stack at 5000 K, held it at 3200 K for 4.5 ps, cooled it to 1400 K in 9 ps and then to 100 K, and relaxed it. r²SCAN in our DFT code at 500 eV (PAW, Γ point, dipole correction) then relaxed it for up to 12 steps, towards 0.12 eV/Å. Atoms tagged 0 stayed where the potentials put them, and those tagged 2 moved as one body. The undoped stacks' and crystalline oxides' values were calculated beforehand in our DFT code, with the same PAW files. A threshold shift is the vacuum step of a blank, which is the same stack with a layer of HfO₂, less this stack's. The learned potential is poor for open 4f shells, so it melted Y in place of Dy, and only the DFT relaxation tells the two apart. There Dy is trivalent, with its 4f electrons held in the core, so their levels are left out of the gap. In trials with P alone, no chain of bonds joined the silica to the hafnia in 3 of 16 cells. The shift of such a cell is that of two separate faces with the oxide between them, and not of a bonded gate stack.", "check_against_measurements": "This method missed its check: for six elements, differences between mean shifts were 0.32 V off, where 0.25 was allowed and predicting no change gives 0.44. That supports a large change's direction, and not its size. The other quantities are unchecked. Measured with Dy alone, in other stacks: about −0.25 V from a 1 nm cap, of which an unknown share reached the interface (Van Elshocht et al., Journal of Vacuum Science and Technology B 27, 209, 2009). No measured shift was compared for P.", "limits": "There is no silicon channel, gate metal or fixed charge, and the layer was put at the interface by hand. The potentials have no explicit long-range electrostatics. PET-MAD's energies favour large dipoles more than r²SCAN's do, so it probably exaggerates differences between layers. The slab's free faces can set its gap. The melt's height is fixed by an assumed volume for each oxide, which the added thickness mostly repeats.", "note": "This is one small glass. Its step scatters from glass to glass by 0.6 to 1.2 V, depending on the layer, so only the mean of many is a prediction. A state's shares are as our DFT code divides it among the atoms, and another division would give other shares.", "caution": "Some of these results are doubtful; see the notes after them.", "zero_of_the_shifts": "The blank only adds HfO₂ to HfO₂, which should shift nothing, yet its vacuum step lies 0.26 ± 0.05 V from that of the stack with no layer, for an unknown cause. So the zero of these shifts is unsure by about that much, and those from the blank were mostly more negative than the measured ones. This layer's mean shift is negative from the blank and positive from the stack with no layer, so the calculation doesn't show which way it moves a threshold.", "threshold_shift_of_all_cells_V": {"mean": -0.204, "standard_error": 0.08, "cells": 128, "mean_from_the_stack_with_no_layer": 0.061}, "r2SCAN": {"vacuum_step_hafnia_less_silica_eV": -1.167, "slab_gap_eV": 4.395, "highest_filled_state_shares": {"Si": 0.0, "O": 0.96, "Hf": 0.04, "P": 0.0, "Dy": 0.0}, "lowest_empty_state_shares": {"Si": 0.0, "O": 0.41, "Hf": 0.59, "P": 0.0, "Dy": 0.0}, "threshold_shift_V": -0.855, "largest_force_left_eV_per_angstrom": 0.118, "dopants": {"Dy": {"effective_coordination_number": 4.34, "oxygen_bond_angstrom": 2.207, "share_of_its_oxygens_on_Si": 0.4, "share_of_its_oxygens_on_Hf": 0.27}, "P": {"effective_coordination_number": 3.92, "oxygen_bond_angstrom": 1.543, "share_of_its_oxygens_on_Si": 0.19, "share_of_its_oxygens_on_Hf": 0.5}}, "Si_O_Si_bridges": 42, "oxygens_on_one_Si": 12, "O_O_bonds": 0}, "structure_from_the_learned_potentials": {"cell_angstrom": [10.5, 10.5, 30.0], "elements": "Si O Si O Si O Si Si O O O Si O Si O O O Si O O O O Si O Si O O O O Si O O O O O O Si Si Si Si Si O O O O O Si O O O O O O O O O Si O O O Si Si O O O Si O Si O O Si Si O O Hf Hf O O Hf O Hf O O O O Hf Hf O Hf O Hf O O Hf O O O O O Hf O Hf O O O O Hf O O O O Hf O O Hf O O Hf Hf O O Hf O Hf Hf O Hf O O O Hf O O O Hf O O O O O O Hf Hf O O O P O O O Dy O O O P O O O O Dy O O O P O Dy P Dy", "tags": "010100001111110111111101100110010010111010000111100000100001010011010010121221122121122112221112211121211111221211112211122212121221221222121222111111111111111111111111", "positions_angstrom": [[3.743, 9.258, 7.346], [4.776, 4.131, 10.771], [0.996, 9.025, 6.504], [3.732, 1.53, 11.001], [5.669, 6.847, 7.512], [3.729, 0.395, 7.559], [1.188, 6.043, 6.185], [9.689, 3.949, 5.953], [6.325, 3.6, 12.627], [3.756, 9.341, 11.739], [0.212, 9.739, 14.588], [8.743, 0.964, 9.353], [0.668, 8.016, 10.253], [1.35, 4.126, 10.946], [6.398, 7.084, 8.937], [8.474, 7.628, 10.853], [4.075, 2.894, 15.88], [9.372, 9.127, 15.323], [8.494, 8.062, 14.475], [8.936, 2.002, 10.554], [5.322, 6.156, 12.61], [2.493, 3.582, 9.925], [3.985, 4.706, 6.306], [9.803, 0.91, 12.771], [3.483, 1.586, 16.686], [5.349, 4.508, 5.38], [6.988, 3.467, 7.214], [0.773, 2.801, 11.705], [4.115, 0.172, 16.058], [10.188, 5.199, 8.619], [9.614, 4.097, 7.581], [1.629, 5.36, 11.941], [8.946, 6.193, 8.904], [3.477, 3.138, 6.545], [1.813, 7.327, 14.038], [4.702, 2.614, 8.626], [5.858, 4.862, 11.731], [9.7, 8.693, 10.709], [3.967, 2.906, 10.092], [4.295, 1.884, 7.242], [7.606, 3.6, 13.626], [2.595, 9.152, 6.196], [4.532, 5.652, 7.556], [8.241, 4.316, 5.248], [0.747, 9.041, 8.115], [0.098, 4.599, 10.022], [0.354, 10.248, 13.08], [9.075, 9.962, 9.941], [10.215, 8.946, 12.252], [8.18, 1.117, 6.21], [0.695, 7.567, 5.838], [9.844, 1.242, 8.219], [0.072, 10.287, 6.016], [0.232, 5.026, 5.367], [1.888, 10.353, 10.151], [2.716, 5.594, 5.781], [6.854, 4.629, 6.063], [5.634, 1.477, 6.429], [7.288, 1.22, 8.621], [7.859, 5.171, 13.906], [9.772, 1.103, 6.568], [9.762, 2.276, 11.92], [5.046, 8.304, 7.009], [3.22, 8.6, 8.739], [7.104, 5.404, 10.796], [7.678, 6.562, 9.838], [6.85, 6.189, 6.572], [1.727, 8.958, 9.363], [0.929, 5.877, 7.796], [10.278, 2.436, 5.769], [2.902, 0.162, 11.413], [7.044, 1.832, 7.124], [8.057, 8.975, 18.735], [3.056, 3.099, 22.739], [5.488, 1.35, 19.177], [1.807, 6.591, 24.326], [5.91, 4.846, 24.749], [1.832, 1.559, 16.67], [2.627, 10.256, 20.491], [0.66, 4.842, 24.752], [1.807, 3.093, 24.326], [1.57, 1.377, 21.165], [8.305, 3.093, 22.74], [9.011, 1.359, 20.937], [6.944, 6.623, 18.778], [9.719, 8.341, 23.221], [7.057, 3.094, 24.326], [1.443, 0.279, 18.804], [2.61, 2.908, 20.717], [0.662, 8.342, 24.746], [4.469, 8.345, 23.221], [5.584, 10.095, 22.936], [2.213, 8.365, 20.78], [5.562, 5.117, 19.512], [8.482, 10.369, 15.805], [0.662, 1.344, 24.748], [8.304, 6.597, 22.739], [6.726, 1.464, 17.6], [1.784, 6.208, 18.709], [5.86, 8.572, 19.241], [3.103, 4.847, 24.698], [8.167, 6.71, 20.735], [0.333, 6.59, 22.936], [4.165, 1.492, 20.96], [4.269, 9.839, 19.388], [4.547, 6.981, 19.663], [8.371, 9.963, 20.63], [9.479, 8.369, 21.173], [0.335, 3.094, 22.935], [3.053, 10.093, 22.738], [5.555, 8.808, 17.1], [9.72, 4.842, 23.222], [9.501, 4.836, 21.115], [6.986, 5.076, 20.929], [8.711, 7.362, 17.792], [1.845, 0.236, 12.696], [8.354, 1.347, 24.697], [1.806, 10.092, 24.323], [8.232, 1.722, 16.415], [10.06, 8.239, 16.561], [10.023, 1.385, 17.588], [9.72, 1.344, 23.222], [5.911, 1.344, 24.751], [7.055, 6.594, 24.324], [8.147, 3.261, 20.592], [3.104, 8.344, 24.696], [2.715, 6.483, 20.425], [3.104, 1.346, 24.691], [6.821, 8.198, 20.993], [8.351, 4.845, 24.694], [4.469, 4.845, 23.222], [9.053, 3.651, 18.925], [8.355, 8.344, 24.698], [8.304, 10.095, 22.74], [0.175, 4.8, 19.287], [5.583, 3.094, 22.937], [3.054, 6.594, 22.739], [5.912, 8.347, 24.748], [6.264, 3.076, 19.768], [0.331, 10.093, 22.936], [4.127, 4.729, 20.9], [4.472, 1.344, 23.22], [7.058, 10.094, 24.327], [5.583, 6.596, 22.934], [1.262, 2.836, 18.817], [7.374, 2.489, 14.764], [9.503, 5.024, 16.048], [8.976, 3.344, 12.78], [2.894, 5.095, 16.096], [9.628, 6.614, 19.3], [1.604, 6.817, 16.386], [10.375, 5.584, 14.915], [10.41, 5.424, 17.248], [9.293, 3.552, 16.012], [4.358, 9.085, 16.173], [8.213, 5.891, 16.345], [5.305, 5.113, 15.442], [6.554, 10.498, 20.113], [4.766, 8.494, 14.779], [3.654, 7.624, 13.006], [1.585, 4.685, 20.77], [4.688, 4.485, 17.772], [3.076, 8.451, 16.654], [4.248, 4.443, 16.288], [3.792, 1.817, 18.234], [6.71, 6.68, 14.655], [0.959, 1.498, 18.015], [0.145, 6.562, 13.033]]}, "structure_after_r2SCAN": {"cell_angstrom": [10.5, 10.5, 30.0], "elements": "Si O Si O Si O Si Si O O O Si O Si O O O Si O O O O Si O Si O O O O Si O O O O O O Si Si Si Si Si O O O O O Si O O O O O O O O O Si O O O Si Si O O O Si O Si O O Si Si O O Hf Hf O O Hf O Hf O O O O Hf Hf O Hf O Hf O O Hf O O O O O Hf O Hf O O O O Hf O O O O Hf O O Hf O O Hf Hf O O Hf O Hf Hf O Hf O O O Hf O O O Hf O O O O O O Hf Hf O O O P O O O Dy O O O P O O O O Dy O O O P O Dy P Dy", "tags": "010100001111110111111101100110010010111010000111100000100001010011010010121221122121122112221112211121211111221211112211122212121221221222121222111111111111111111111111", "positions_angstrom": [[3.743, 9.258, 7.346], [4.94, 4.066, 10.892], [0.996, 9.025, 6.504], [3.766, 1.584, 10.978], [5.669, 6.847, 7.512], [3.729, 0.395, 7.559], [1.188, 6.043, 6.185], [9.689, 3.949, 5.953], [6.537, 3.793, 12.831], [3.898, 9.452, 11.707], [0.444, 9.852, 14.573], [8.744, 0.983, 9.363], [0.68, 8.029, 10.265], [1.392, 4.122, 10.929], [6.398, 7.084, 8.937], [8.467, 7.689, 10.827], [4.463, 3.167, 16.083], [9.672, 9.35, 15.475], [8.705, 8.309, 14.705], [8.914, 2.042, 10.551], [5.456, 6.252, 12.654], [2.62, 3.724, 9.941], [3.985, 4.706, 6.306], [9.856, 0.952, 12.743], [3.87, 1.852, 16.877], [5.349, 4.508, 5.38], [6.988, 3.467, 7.214], [0.854, 2.711, 11.539], [4.493, 0.451, 16.224], [10.188, 5.199, 8.619], [9.614, 4.097, 7.581], [1.618, 5.279, 12.008], [8.946, 6.193, 8.904], [3.477, 3.138, 6.545], [2.201, 7.46, 14.082], [4.702, 2.614, 8.626], [5.971, 4.923, 11.823], [9.722, 8.717, 10.741], [4.047, 2.964, 10.115], [4.295, 1.884, 7.242], [7.915, 3.802, 13.696], [2.595, 9.152, 6.196], [4.532, 5.652, 7.556], [8.241, 4.316, 5.248], [0.747, 9.041, 8.115], [0.151, 4.609, 10.002], [0.435, 10.313, 13.047], [9.122, 10.008, 9.986], [10.274, 8.976, 12.28], [8.18, 1.117, 6.21], [0.695, 7.567, 5.838], [9.844, 1.242, 8.219], [0.072, 10.287, 6.016], [0.232, 5.026, 5.367], [1.93, 10.355, 10.136], [2.716, 5.594, 5.781], [6.854, 4.629, 6.063], [5.634, 1.477, 6.429], [7.288, 1.22, 8.621], [8.258, 5.37, 13.961], [9.772, 1.103, 6.568], [9.827, 2.305, 11.865], [5.046, 8.304, 7.009], [3.22, 8.6, 8.739], [7.162, 5.433, 10.811], [7.694, 6.59, 9.841], [6.85, 6.189, 6.572], [1.733, 8.958, 9.364], [0.929, 5.877, 7.796], [10.278, 2.436, 5.769], [2.965, 0.212, 11.37], [7.044, 1.832, 7.124], [8.518, 9.239, 18.905], [3.498, 3.451, 22.929], [5.914, 1.694, 19.354], [2.25, 6.943, 24.515], [6.353, 5.197, 24.939], [2.221, 1.846, 16.858], [3.061, 10.598, 20.678], [1.103, 5.194, 24.941], [2.25, 3.445, 24.515], [2.008, 1.726, 21.358], [8.748, 3.444, 22.929], [9.43, 1.698, 21.136], [7.373, 6.923, 18.958], [10.162, 8.693, 23.411], [7.5, 3.445, 24.516], [1.827, 0.596, 19.009], [3.043, 3.259, 20.919], [1.106, 8.694, 24.935], [4.912, 8.697, 23.411], [6.027, 10.447, 23.125], [2.653, 8.703, 20.959], [6.002, 5.433, 19.711], [8.885, 10.643, 15.994], [1.105, 1.695, 24.938], [8.747, 6.948, 22.928], [7.108, 1.822, 17.736], [2.2, 6.544, 18.865], [6.293, 8.897, 19.4], [3.546, 5.198, 24.887], [8.602, 7.057, 20.926], [0.776, 6.942, 23.125], [4.6, 1.839, 21.139], [4.711, 10.162, 19.597], [4.99, 7.305, 19.854], [8.808, 10.293, 20.806], [9.915, 8.71, 21.36], [0.778, 3.445, 23.125], [3.496, 10.444, 22.927], [5.922, 9.085, 17.263], [10.163, 5.193, 23.412], [9.94, 5.179, 21.305], [7.413, 5.42, 21.131], [9.121, 7.61, 17.964], [1.92, 0.284, 12.645], [8.797, 1.699, 24.887], [2.249, 10.444, 24.512], [8.628, 2.005, 16.571], [10.431, 8.483, 16.676], [10.413, 1.698, 17.777], [10.163, 1.696, 23.411], [6.354, 1.695, 24.94], [7.498, 6.946, 24.514], [8.58, 3.601, 20.792], [3.547, 8.695, 24.886], [3.148, 6.827, 20.586], [3.546, 1.697, 24.88], [7.26, 8.555, 21.164], [8.794, 5.196, 24.884], [4.912, 5.196, 23.412], [9.472, 3.991, 19.123], [8.798, 8.696, 24.887], [8.746, 10.447, 22.93], [0.598, 5.127, 19.477], [6.026, 3.446, 23.126], [3.497, 6.946, 22.928], [6.355, 8.698, 24.938], [6.708, 3.402, 19.969], [0.774, 10.444, 23.125], [4.557, 5.07, 21.087], [4.914, 1.695, 23.409], [7.5, 10.446, 24.516], [6.026, 6.947, 23.124], [1.669, 3.155, 18.987], [7.797, 2.736, 14.893], [9.868, 5.299, 16.228], [9.173, 3.463, 12.717], [3.273, 5.356, 16.334], [10.066, 6.947, 19.494], [1.978, 7.086, 16.536], [10.748, 5.839, 15.098], [10.74, 5.764, 17.435], [9.681, 3.828, 16.215], [4.747, 9.365, 16.315], [8.559, 6.137, 16.479], [5.674, 5.363, 15.636], [7.026, 10.824, 20.183], [5.166, 8.804, 14.913], [4.056, 7.916, 13.171], [2.017, 5.033, 20.946], [5.099, 4.753, 17.981], [3.452, 8.715, 16.745], [4.628, 4.704, 16.509], [4.192, 2.071, 18.423], [7.08, 6.837, 14.794], [1.352, 1.812, 18.208], [0.494, 6.672, 13.147]]}, "notes_on_the_results": {"known_limit": "Where our DFT code holds a lanthanide's 4f shell in the core, it uses pslibrary's PAW files with an added f projector. That projector was set by agreement with VASP, so a repeat in VASP isn't wholly independent. "}, "run_times": ["melt and quench of 2 cells with the learned potential PET-MAD, 64 runs (168 atoms): 2,572 to 6,268 s each on 4 vCPUs (AMD EPYC, Intel Xeon).", "r²SCAN relaxation in our DFT code, 128 runs (168 atoms): 143 to 1,090 s each on 16 vCPUs (AMD EPYC, Intel Xeon).", "HSE06 single point in our DFT code, 4 runs (168 atoms): 658 to 1,428 s each on 16 vCPUs (AMD EPYC, Intel Xeon)."]}